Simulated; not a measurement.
{"formula": "CuCoIrS4", "space_group": "Imma", "property": "Bader charges", "method": {"name": "r²SCAN, with Bader's analysis of the density", "program": "our DFT code", "known_error": "In our tests on over 100 crystals, our DFT code's and VASP's mean charges of an element differed by 0.01 e in the median, and by about 0.3 e at most, in perchlorates, where our DFT code's match a calculation with all the electrons."}, "notes": ["Sites are numbered by element in the order of the structure's list, and are given only where an element's atoms differ by 0.05 e or more.", "A Bader charge is not an oxidation state: in a salt it's usually smaller, and in an alloy it also counts how the atoms share the space.", "Our own script averages the atoms' charges, and gives any maximum of the density on a bond between two like atoms of a non-metal or metalloid to those atoms.", "Electrons between the atoms, as in an electride, count as an atom's unless the density has a maximum there.", "The values leave out spin–orbit coupling."], "structure": {"cell": {"a": 6.693, "b": 6.966, "c": 9.644}, "sites": [["Cu", "4e", 0, 0.25, 0.6294], ["Co", "4c", 0.25, 0.25, 0.25], ["Ir", "4a", 0, 0, 0], ["S", "8h", 0, 0.0264, 0.2438], ["S", "8i", 0.2343, 0.25, 0.0146]], "relaxed_in": "r²SCAN", "starting_structure": "a calculated one from the Alexandria database"}, "values": {"mean_charges_e": {"Cu": 0.6, "Co": 0.81, "Ir": 0.64, "S": -0.51}, "charges_of_unlike_sites_e": {"S1": -0.54, "S2": -0.48}, "mean_basin_volumes_Å3": {"Cu": 13.7, "Co": 9.2, "Ir": 15.1, "S": 18.6}}, "ground_state": {"method": "r²SCAN", "program": "our DFT code", "energy_above_hull_meV_per_atom": 6, "magnetic_order": "none"}, "run_times": {"this_property": ["Our DFT code, r²SCAN single point with Bader charges (14 atoms, 400 k-points): 16 s on 16 vCPUs (AMD EPYC)."]}}